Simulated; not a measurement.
{"formula": "Gd3ScO6", "space_group": "Cmc2_1", "property": "spontaneous polarisation and its reversal", "method": {"name": "r²SCAN, by the Berry phase along a path from a relaxed non-polar structure, at 0 K", "program": "The DFT code, with our own scripts for that structure, the path, the branch and the barrier", "known_error": "In our tests on 22 ferroelectric phases, the polarisation at 0 K was typically 28% from the one measured at finite temperature and usually too high, by half or more in all five with barriers under 5 meV per atom. At worst it was 6.6 times the measured one in SrBi₂Ta₂O₉ and 3.5 times in Sn₂P₂S₆, or 1.9 and 2.3 times other published values, which we took up only after seeing those misses. No measurement tests the barrier or the field."}, "notes": ["The polarisation is the change from the reference, a non-polar structure halfway to the reversed crystal, on the one branch that the Berry phase follows over 10 points of a path from there to the crystal, which are interpolated and not relaxed. It is the charge that this route carries, and one that moves other atoms, or turns whole molecules, can give another size or the opposite sign.", "The reference was relaxed with its symmetry held, and is given with its own axes, origin and order of sites.", "The reference is the top of the path. Another route could be easier.", "The ideal field comes from the path's steepest slope of the energy against the polarisation, with the whole crystal turning over at once. Real crystals switch at far lower fields, by moving the walls between domains, if they don't break down first.", "Of six far references that were found, DFT was given only the two that a learned potential, PET-OMat, chose after relaxing each itself. No value here is the potential's.", "References were sought only in the crystal's primitive cell. An antipolar order that needs a larger cell wasn't tried, and could lie far lower, even below the crystal.", "Beside a near reference, a far one is taken for the top of the polar well only where a firm path with a low barrier leads to it.", "The remaining notes are on the crystal's structure and ground state.", "The gap in r²SCAN is typically 20 to 30% too narrow, by our tests.", "r²SCAN can choose the wrong magnetic order, or give one to a crystal that really has none."], "caution": "Some of these results are doubtful; see the notes after them.", "values": {"spontaneous_polarisation_μC_per_cm2": 24.7, "switching_barrier_upper_bound_meV_per_atom": 92.0, "polar_well_depth_upper_bound_meV_per_atom": 92.0, "ideal_switching_field_upper_bound_MV_per_cm": 98.7, "its_components_along_the_axes_μC_per_cm2": {"c": 24.7}, "quanta_between_branches_μC_per_cm2": {"c": 31.9}, "shifts_along_the_polarisation_Å": {"Gd1": -0.08, "Gd2": 0.21, "Sc": 0.3, "O1": -0.29, "O2": 0.34, "O3": -0.08, "O4": 0.06}, "reference_band_gap_eV": 2.87, "reference_energy_above_the_crystal_meV_per_atom": 92.0, "reference_structure": {"space_group": "P2_1/m", "cell": {"a": 6.958, "b": 5.661, "c": 7.152, "beta": 103.99}, "sites": [["Gd", "2e", 0.0928, 0.25, 0.3797], ["Gd", "2e", 0.2258, 0.25, 0.9001], ["Gd", "2e", 0.5983, 0.25, 0.3897], ["Sc", "2e", 0.7181, 0.25, 0.8862], ["O", "2a", 0, 0, 0], ["O", "2b", 0.5, 0, 0], ["O", "4f", 0.1664, 0.0055, 0.6501], ["O", "4f", 0.3353, 0.5142, 0.3279]]}}, "structure": {"cell": {"a": 9.063, "b": 11.091, "c": 5.597}, "sites": [["Gd", "4a", 0, 0.1033, 0], ["Gd", "8b", 0.1993, 0.3877, 0.0514], ["Sc", "4a", 0, 0.3392, 0.5671], ["O", "4a", 0, 0.2777, 0.2264], ["O", "4a", 0, 0.4827, 0.8234], ["O", "8b", 0.1548, 0.25, 0.7412], ["O", "8b", 0.1599, 0.0135, 0.2743]], "relaxed_in": "r²SCAN", "starting_structure": "a calculated one from the Open Quantum Materials Database"}, "ground_state": {"method": "r²SCAN", "program": "dft", "energy_above_hull_meV_per_atom": 58, "magnetic_order": "antiferromagnetic", "kind_of_order_is_decided_in_this_method": false}, "notes_on_the_results": {"notes": ["The shifts of the crystal's sites run from the reference to the crystal, and are measured from the mean of the O atoms. The largest shift in any direction is 0.87 Å, of O.", "The path has a gap at every point that was calculated.", "Another reference, in space group C2/c, lies 133 meV per atom above the crystal. Its unrelaxed path's barrier is 133 meV per atom. It gives the same polarisation.", "The search went on to far references, which take a large shear, or a shift of over 1.2 Å for some atom or 0.56 Å as a root mean square. Their paths' values are printed only for comparison, since a real crystal may well not switch by so long a route.", "A far one, in space group P2_1/c, lies 51.3 meV per atom above the crystal. Its unrelaxed path's barrier is 366 meV per atom, and it carries 70.9 μC/cm².", "A far one, in space group Cmcm, lies 370 meV per atom above the crystal. Its unrelaxed path's barrier is 370 meV per atom, and it carries 135 μC/cm².", "The remaining notes are on the crystal's structure and ground state.", "The crystal lies 58 meV per atom above another structure of this formula, one built by analogy with a form of Ho₃ScO₆, in space group R-3.", "The magnetic order is undecided, since the lowest states are too close to rank with confidence.", "The gap depends on the order: in r²SCAN and on the same k-points, another state, with a net moment of 7.0 μB per formula unit, has a gap that is 0.08 eV narrower."]}, "run_times": {"this_property": ["r²SCAN relaxation, 6 runs (20 atoms, spin-polarised): from 24 s (72 k-points, 2 steps) to 35 s (36 k-points, 12 steps) on 16 vCPUs, summing to 2.9 min.", "r²SCAN single point, 4 runs (20 atoms, spin-polarised): from 27 s to 52 s (both of those: 160 k-points) on 16 vCPUs, summing to 2.4 min.", "r²SCAN single point with band energies, 9 runs (20 atoms, spin-polarised): from 22 s (144 k-points, bands at 8 k-points) to 92 s (160 k-points, bands at 99 k-points) on 16 vCPUs, summing to 8.0 min.", "r²SCAN single point with Berry-phase polarisation, 54 runs (20 atoms, spin-polarised): from 16 s to 54 s (both of those: 80 k-points) on 16 vCPUs, summing to 36 min.", "The learned potential PET-OMat, screening of polarisation-switching paths (20 atoms, 6 paths): 26 s on 4 vCPUs (Intel Xeon).", "Together these used 13 vCPU-hours."]}}